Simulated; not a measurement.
{"formula": "Ba2LaCu2TaO8", "space_group": "P4/mmm", "property": "refractive index and optical absorption", "method": {"name": "r²SCAN by independent particles, moved to HSE06's gap, without excitons, local fields, phonons or spin–orbit coupling", "program": "dft", "known_error": "We have no test on magnets, and in our tests on 54 other crystals with direct gaps over 1.2 eV, it missed the refractive index measured below the gap by 3% on average."}, "notes": ["The onsets share the error of HSE06's gap. In our tests on nine magnetic oxides of copper, HSE06's gap was always wider than the measured one, by 1.4 eV on average.", "The remaining notes are on the crystal's structure and ground state.", "r²SCAN can choose the wrong magnetic order, or give one to a crystal that really has none."], "caution": "Some of these results are doubtful; see the notes after them.", "values": {"refractive_index_at_long_wavelengths": 2.23, "electronic_permittivity": 4.98, "refractive_index_at_589_nm": 2.37, "refractive_index_at_589_nm_by_polarisation": {"across c": 2.49, "along c": 2.1}, "birefringence_at_long_wavelengths": 0.272, "birefringence_at_589_nm": 0.391, "abbe_number": 9.3, "onset_of_direct_absorption_at_1_per_μm_eV": 3.08, "onset_above_band_gap_eV": 0.43, "onset_of_direct_absorption_at_10_per_μm_eV": 3.38, "direct_absorption_at_589_nm_per_μm": 0, "efficiency_of_an_ideal_solar_cell_0.5_μm_thick_by_direct_absorption_percent": 3.1}, "structure": {"cell": {"a": 3.967, "c": 12.09}, "sites": [["Ba", "2g", 0, 0, 0.3055], ["La", "1a", 0, 0, 0], ["Cu", "2h", 0.5, 0.5, 0.1445], ["Ta", "1d", 0.5, 0.5, 0.5], ["O", "2e", 0, 0.5, 0.5], ["O", "2h", 0.5, 0.5, 0.3376], ["O", "4i", 0, 0.5, 0.1302]], "relaxed_in": "r²SCAN", "starting_structure": "a calculated one from the Materials Project"}, "ground_state": {"method": "r²SCAN", "program": "dft", "energy_above_hull_meV_per_atom": 0, "magnetic_order": "antiferromagnetic"}, "notes_on_the_results": {"notes": ["Every transition is moved up by 2.19 eV, which makes the least direct gap 3.07 eV, as in HSE06. The band gap in HSE06 is 2.65 eV, and without phonons nothing is absorbed between the two.", "The transition across r²SCAN's least direct gap is weak: its Kane energy 2|p|²/m is 0.07 eV, as a mean over polarisations (0.00 across c and 0.21 along c). No transition at that point up to 3.0 eV higher has a mean Kane energy of 1 eV.", "The polarisations' onsets lie close together: their spread, from where one reaches 1 per μm to where all do, is 0.06 eV.", "Up to 10 eV, the mean ε₂, smoothed, has peaks of 9.2 at 3.5 eV and 4.6 at 8.1 eV.", "Sunlight (AM1.5G) offers 4.6 mA/cm² above the band gap of 2.65 eV, of which a film 500 nm thick on a mirror, with no reflection at its front, absorbs 1.4. With only the radiative loss of a perfect absorber with that gap, a film's efficiency would be 3.1%. That counts only direct absorption. With so indirect a gap a real film also absorbs with a phonon's help, as silicon does, and could be far more efficient. That is as uncertain as the absorption near the edge.", "The shift exceeds the gap that it corrects, so the strength of the absorption near the edge is uncertain. Where that absorption is strong, the index is uncertain too, even at long wavelengths. In a magnet one shift for all transitions is crude, and those within an ion's own shell, which colour many such crystals, are missing. r²SCAN misplaces the f levels of La, so the transitions from or to them are unreliable.", "The remaining notes are on the crystal's structure and ground state.", "Without a U, the gap in r²SCAN of a compound with moments on an open d shell can be several times too narrow."]}, "run_times": {"this_property": ["HSE06 single point with band energies (28 atoms, 25 k-points, bands at 3 k-points, spin-polarised): 5.7 min on 16 vCPUs (AMD EPYC).", "r²SCAN single point with independent-particle optics, 2 runs (28 atoms, 100 k-points, spin-polarised): 51 s (1 k-point for the optics, 90 empty bands) and 24 min (137 empty bands) on 16 vCPUs (Intel Xeon).", "Together these used 8.2 vCPU-hours."]}}